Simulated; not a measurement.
{"subject": "A step of wet etching: the Si–H bond of Si(OSiH₃)(SiH₃)₂–H, attacked in water by water, helped by H₃PO₄, with 3 further water molecules", "context": "The cluster is a free molecule that stands for one site of silicon's native oxide, with no lattice to hold it. The etchant is met in hot phosphoric acid. Clusters and etchants are crossed systematically, so this needn't be a workable etch, and one step's rate isn't a film's etch rate.", "cluster_smiles": "[SiH3]O[Si:1]([SiH3])([SiH3])[H:2]", "etchant_smiles": "[OH2:3].OP(O)(O)=O", "numbered_atoms": "1 is the centre, 2 leaves it, and 3 or an atom like it attacks. Protons on N, O, S and halogens are free to move, so the names are of the starting forms.", "total_charge": 0, "method": {"search": "A learned potential (OrbMol-v2), with a correction for the solvent that we fitted to DFT, searched at random for the complexes, intermediates and saddles, with protons passing directly or by way of the other molecules. It kept only paths on which the named etchant breaks the named bond, though a water may bind the centre too, and which leave the cluster's other bonds whole. So an attack by another of the molecules, on another bond or on a capping group may be faster. Most of that search ran on a quicker network that we taught to copy the potential, which then refined the lowest. All structures are closed shells, so no path by way of radicals, or of the solid's own electrons and holes, was searched.", "structures_and_vibrations": "B3LYP-D4 in PySCF, in a C-PCM continuum of water with SMD's radii (but at least 2 Å for metals), then converged the lowest candidates, followed each saddle downhill to both its ends by relaxations in short steps, and gave the vibrations, by differences of its forces. Its basis is def2-SVP on H to F, and def2-TZVP on heavier atoms without the main groups' f functions, with diffuse functions on N, chalcogens and halogens. Every structure, vibration and energy here is from DFT or beyond. ", "energies": "Final energies are single points by PySCF, in the def2-TZVPD basis with density fitting, in SMD's continuum of water at 25 °C, with SMD18's radii for Br and I and at least 2 Å for each metal. Elements past Kr have def2's scalar-relativistic core potentials, and there is no other relativity, no spin–orbit coupling and no counterpoise correction. The second continuum is C-PCM, with 1.2 times the van der Waals radii (1.32 Å for H, and at least 2.4 Å for metals) and no surface tensions. The values in a vacuum are on the same structures. There most ions with two or more negative charges don't bind their last electrons, which only the basis holds in. CCSD(T) is a composite estimate of its basis limit in a vacuum, with ωB97M-V's solvation energy added: Hartree–Fock in quadruple zeta, MP2's correlation extrapolated from triple and quadruple zeta (both by PySCF), and Psi4's DLPNO-CCSD(T) less its local MP2 in triple zeta, with its normal cut-offs, but for a tight one on pairs and looser ones on triples. The bases are jun-cc-pV(n+d)Z for H, B to F and Al to Cl, cc-pwCVnZ for the d block, and aug-cc-pwCVnZ less its highest diffuse shell for the heavier p block, with core potentials from Cu on. The d block's outer cores and the heavier p block's d shells are correlated, and other cores are frozen. On 14 small reactions of ours, the local approximation was 0.014 eV (0.6% of their mean size) from canonical CCSD(T) on average, and at most 0.04 eV (3%), and bound every complex a little too weakly.", "charges_and_bond_orders": "Charges, Wiberg's bond orders (both in intrinsic atomic orbitals) and frontier levels are ωB97M-V's in SMD. Atoms are numbered by their lines in that point's own structure, and angles are in degrees.", "free_energies": "A free energy adds to each method's energy the zero-point and thermal terms of a rigid rotor and harmonic oscillator, with Grimme's free-rotor entropy for soft modes, at 1 mol/L. Each state is the lowest arrangement that was found for it, with no symmetry number or entropy of conformers, so values are for one bond. Changes of conformer and of hydrogen bonds, the moves of protons away from an intermediate's centre or within the reactants' and products' complexes, and a metal's uptake of water are all taken to be fast.", "barriers_and_rates": "The barrier is the largest rise in free energy along the path, from the separate reactants, their complex, or any intermediate that is reached before that rise's top. B3LYP-D4, with estimated thermal terms, judges which minima off the path are so reached. But where such a minimum seemed deep enough to raise the barrier, and its way in lay within about 30 kJ/mol of that top, ωB97M-V at 25 °C settles it for all methods. Every method's barrier is along the path that is lowest by ωB97M-V, which needn't be its own lowest. Rates are Eyring's, with no tunnelling or recrossing. The continuum is that of pure water at 25 °C at every temperature, which is a rough stand-in for a hot or concentrated bath, and its own entropy is counted in the energy. Bringing molecules together costs a gas's entropy here, so a barrier from the separate reactants probably grows too fast with temperature, by roughly 15 kJ/mol in 100 K, and these rates give no reliable activation energy."}, "known_errors": "These calculations missed their check against measurements, in every method. On 31 measured rates of molecules in water, ωB97M-V's barriers are 13 kJ/mol (17%) off on average, which is over a hundredfold in rate. It orders 49 of 53 clearly different pairs of molecules' rates rightly, but its differences are about as far off as the measured ones are large. Against 19 etch rates of Si, Ge and their compounds, each taken as one site's barrier, it's 27 kJ/mol (30%) off, and orders only 16 of 21 clear pairs rightly, so it doesn't predict selectivities. Its 22 activation energies are 30 kJ/mol (51%) too low on average. No molecule tested an oxidation, fluoride's attack on Si, or any bond of Si or Ge but Si–O, and nothing tested HfO₂, ZrO₂, a low-k film or any III–V compound but AlN. For Si–Si and Si–H bonds, ωB97M-V's barriers are 4 kJ/mol (5%) off on average against five etch rates of silicon, in baths with no oxidant. Water's own path also runs in such a bath, so a barrier above water's doesn't mean that this etchant slows the step. In our own tests, three new searches in place of the one, with an earlier and less thorough way of following them up, moved 102 barriers by 4 kJ/mol (6%) on average, 13 of them by over 10, and by at most 26. Converging and vibrating the structures again in a triple-zeta basis on every atom moved 21 smaller cases' barriers by 1.2 kJ/mol (1.4%) on average, and by at most 4. The forces leave out the grid's response. Adding it, on a finer grid, moved 34 structures' free energies by 0.3 kJ/mol on average (0.4% of a typical barrier), and by at most 3.", "separate_reactants": {"about": "The zero of every level is the cluster alone at 1 mol/L, and the etchant together with its waters at 1 mol/L, each in the continuum.", "cluster": {"centre": "Si3", "centre's_charge": 0.69, "centre's_neighbours": [{"atoms": "Si3–H9", "group": "H, which leaves", "length_ang": 1.487, "bond_order": 0.92, "charge": -0.14}, {"atoms": "Si3–O2", "group": "O(Si)", "length_ang": 1.66, "bond_order": 0.72, "charge": -1.01, "hydrogen_bonds_accepted": 0, "angle_from_the_leaving_atom": 107}, {"atoms": "Si3–Si4", "group": "SiH₃", "length_ang": 2.354, "bond_order": 0.96, "charge": 0.35, "angle_from_the_leaving_atom": 109}, {"atoms": "Si3–Si5", "group": "SiH₃", "length_ang": 2.353, "bond_order": 0.96, "charge": 0.36, "angle_from_the_leaving_atom": 110}], "highest_filled_eV": -9.36, "lowest_empty_eV": 0.817}, "etchant_with_its_waters": {"molecules": "H₃PO₄ + 4 H₂O", "highest_filled_eV": -11.133}}, "mechanism": "associative: the centre takes a new group, and the bond breaks afterwards", "lowest_path_found": [{"point": "the reactants' complex", "molecules": "Si₄H₁₀O + H₃PO₄ + 4 H₂O", "free_energy_at_25_C_kJ_per_mol": {"ωB97M-V": 25.8, "PBE0-D3(BJ)": 20.0, "r²SCAN-D4": 22.9, "LC-ωPBE-D3(BJ)": 21.3, "ωB97M-V in C-PCM": 32.2}, "energy_without_thermal_terms_by_ωB97M-V_kJ_per_mol": -35.5, "centre": "Si3", "centre's_charge": 0.63, "centre's_neighbours": [{"atoms": "Si3–H6", "group": "H, which leaves", "length_ang": 1.49, "bond_order": 0.92, "charge": -0.14}, {"atoms": "Si3–O2", "group": "O(Si)", "length_ang": 1.688, "bond_order": 0.69, "charge": -0.98, "hydrogen_bonds_accepted": 1, "angle_from_the_leaving_atom": 107}, {"atoms": "Si3–Si4", "group": "SiH₃", "length_ang": 2.351, "bond_order": 0.97, "charge": 0.36, "angle_from_the_leaving_atom": 108}, {"atoms": "Si3–Si5", "group": "SiH₃", "length_ang": 2.35, "bond_order": 0.98, "charge": 0.39, "angle_from_the_leaving_atom": 109}]}, {"point": "saddle 1", "what": "Between the two ends of its descents, Si3–O14 forms.", "unstable_mode_per_cm": "86i", "that_mode_mostly_changes": ["Si3–O14"], "free_energy_at_25_C_kJ_per_mol": {"ωB97M-V": 88.5, "PBE0-D3(BJ)": 86.6, "r²SCAN-D4": 86.1, "LC-ωPBE-D3(BJ)": 87.2, "ωB97M-V in C-PCM": 90.9}, "energy_without_thermal_terms_by_ωB97M-V_kJ_per_mol": 28.6, "centre": "Si3", "centre's_charge": 0.72, "centre's_neighbours": [{"atoms": "Si3–H6", "group": "H, which leaves", "length_ang": 1.521, "bond_order": 0.82, "charge": -0.21}, {"atoms": "Si3–O2", "group": "O(Si)", "length_ang": 1.778, "bond_order": 0.52, "charge": -1.0, "hydrogen_bonds_accepted": 1, "angle_from_the_leaving_atom": 152}, {"atoms": "Si3–Si4", "group": "SiH₃", "length_ang": 2.374, "bond_order": 0.91, "charge": 0.3, "angle_from_the_leaving_atom": 92}, {"atoms": "Si3–Si5", "group": "SiH₃", "length_ang": 2.344, "bond_order": 0.96, "charge": 0.34, "angle_from_the_leaving_atom": 99}, {"atoms": "Si3–O14", "group": "OH₂", "length_ang": 1.922, "bond_order": 0.41, "charge": -0.7, "hydrogen_bonds_accepted": 0, "angle_from_the_leaving_atom": 82}]}, {"point": "intermediate 1", "what": "an adduct", "molecules": "Si₄H₁₂O₂ + H₃PO₄ + 3 H₂O", "free_energy_at_25_C_kJ_per_mol": {"ωB97M-V": 80.5, "PBE0-D3(BJ)": 76.5, "r²SCAN-D4": 76.2, "LC-ωPBE-D3(BJ)": 78.4, "ωB97M-V in C-PCM": 85.2}, "energy_without_thermal_terms_by_ωB97M-V_kJ_per_mol": 19.4, "centre": "Si3", "centre's_charge": 0.73, "centre's_neighbours": [{"atoms": "Si3–H6", "group": "H, which leaves", "length_ang": 1.548, "bond_order": 0.76, "charge": -0.26}, {"atoms": "Si3–O2", "group": "O(Si)", "length_ang": 1.822, "bond_order": 0.45, "charge": -1.01, "hydrogen_bonds_accepted": 1, "angle_from_the_leaving_atom": 168}, {"atoms": "Si3–Si4", "group": "SiH₃", "length_ang": 2.348, "bond_order": 0.94, "charge": 0.34, "angle_from_the_leaving_atom": 91}, {"atoms": "Si3–Si5", "group": "SiH₃", "length_ang": 2.354, "bond_order": 0.94, "charge": 0.33, "angle_from_the_leaving_atom": 89}, {"atoms": "Si3–O14", "group": "OH₂", "length_ang": 1.823, "bond_order": 0.5, "charge": -0.69, "hydrogen_bonds_accepted": 0, "angle_from_the_leaving_atom": 84}], "imaginary_modes_counted_as_real_per_cm": ["66i", "8i"]}, {"point": "saddle 2", "what": "Between the two ends of its descents, H32 moves from O14 to O8 and H34 moves from O12 to O15.", "unstable_mode_per_cm": "477i", "that_mode_mostly_changes": ["O12–H34", "O15–H34"], "free_energy_at_25_C_kJ_per_mol": {"ωB97M-V": 87.8, "PBE0-D3(BJ)": 78.1, "r²SCAN-D4": 74.0, "LC-ωPBE-D3(BJ)": 82.9, "ωB97M-V in C-PCM": 93.4}, "energy_without_thermal_terms_by_ωB97M-V_kJ_per_mol": 36.8, "note": "By ωB97M-V, with the thermal terms, it lies under a neighbouring minimum, and so is no barrier from that side.", "centre": "Si3", "centre's_charge": 0.75, "centre's_neighbours": [{"atoms": "Si3–H6", "group": "H, which leaves", "length_ang": 1.563, "bond_order": 0.75, "charge": -0.28}, {"atoms": "Si3–O2", "group": "O(Si)", "length_ang": 1.903, "bond_order": 0.38, "charge": -1.0, "hydrogen_bonds_accepted": 1, "angle_from_the_leaving_atom": 174}, {"atoms": "Si3–Si4", "group": "SiH₃", "length_ang": 2.351, "bond_order": 0.93, "charge": 0.33, "angle_from_the_leaving_atom": 89}, {"atoms": "Si3–Si5", "group": "SiH₃", "length_ang": 2.352, "bond_order": 0.94, "charge": 0.32, "angle_from_the_leaving_atom": 88}, {"atoms": "Si3–O14", "group": "OH", "length_ang": 1.731, "bond_order": 0.63, "charge": -0.82, "hydrogen_bonds_accepted": 1, "angle_from_the_leaving_atom": 90}], "other_changing_bonds": [{"atoms": "O8–H32", "length_ang": 1.061, "bond_order": 0.59}, {"atoms": "O12–H34", "length_ang": 1.227, "bond_order": 0.4}, {"atoms": "O14–H32", "length_ang": 1.422, "bond_order": 0.24}, {"atoms": "O15–H34", "length_ang": 1.185, "bond_order": 0.43}]}, {"point": "intermediate 2", "what": "an adduct", "molecules": "Si₄H₁₁O₂⁻ + H₃PO₄ + H₃O⁺ + 2 H₂O", "free_energy_at_25_C_kJ_per_mol": {"ωB97M-V": 94.0, "PBE0-D3(BJ)": 85.6, "r²SCAN-D4": 82.6, "LC-ωPBE-D3(BJ)": 90.2, "ωB97M-V in C-PCM": 104.1}, "energy_without_thermal_terms_by_ωB97M-V_kJ_per_mol": 36.4, "centre": "Si3", "centre's_charge": 0.76, "centre's_neighbours": [{"atoms": "Si3–H6", "group": "H, which leaves", "length_ang": 1.566, "bond_order": 0.74, "charge": -0.28}, {"atoms": "Si3–O2", "group": "O(Si)", "length_ang": 1.891, "bond_order": 0.39, "charge": -1.0, "hydrogen_bonds_accepted": 1, "angle_from_the_leaving_atom": 175}, {"atoms": "Si3–Si4", "group": "SiH₃", "length_ang": 2.351, "bond_order": 0.93, "charge": 0.33, "angle_from_the_leaving_atom": 89}, {"atoms": "Si3–Si5", "group": "SiH₃", "length_ang": 2.353, "bond_order": 0.94, "charge": 0.32, "angle_from_the_leaving_atom": 88}, {"atoms": "Si3–O14", "group": "OH", "length_ang": 1.73, "bond_order": 0.63, "charge": -0.83, "hydrogen_bonds_accepted": 1, "angle_from_the_leaving_atom": 90}]}, {"point": "saddle 3", "what": "Between the two ends of its descents, Si3–H6 breaks, H25 moves from O7 to H6 and H27 moves from O15 to O7.", "unstable_mode_per_cm": "719i", "that_mode_mostly_changes": ["H6–H25", "O7–H25", "Si3–H6"], "free_energy_at_25_C_kJ_per_mol": {"ωB97M-V": 104.2, "PBE0-D3(BJ)": 92.4, "r²SCAN-D4": 84.7, "LC-ωPBE-D3(BJ)": 97.8, "ωB97M-V in C-PCM": 115.3}, "energy_without_thermal_terms_by_ωB97M-V_kJ_per_mol": 52.0, "centre": "Si3", "centre's_charge": 0.87, "centre's_neighbours": [{"atoms": "Si3–H6", "group": "H, which leaves", "length_ang": 1.801, "bond_order": 0.41, "charge": -0.31}, {"atoms": "Si3–O2", "group": "O(Si)", "length_ang": 1.772, "bond_order": 0.52, "charge": -1.0, "hydrogen_bonds_accepted": 1, "angle_from_the_leaving_atom": 176}, {"atoms": "Si3–Si4", "group": "SiH₃", "length_ang": 2.343, "bond_order": 0.93, "charge": 0.34, "angle_from_the_leaving_atom": 81}, {"atoms": "Si3–Si5", "group": "SiH₃", "length_ang": 2.346, "bond_order": 0.94, "charge": 0.34, "angle_from_the_leaving_atom": 82}, {"atoms": "Si3–O14", "group": "OH", "length_ang": 1.712, "bond_order": 0.65, "charge": -0.84, "hydrogen_bonds_accepted": 1, "angle_from_the_leaving_atom": 86}], "other_changing_bonds": [{"atoms": "H6–H25", "length_ang": 1.134, "bond_order": 0.28}, {"atoms": "O7–H25", "length_ang": 1.12, "bond_order": 0.53}, {"atoms": "O7–H27", "length_ang": 1.046, "bond_order": 0.62}, {"atoms": "O15–H27", "length_ang": 1.482, "bond_order": 0.22}]}, {"point": "the products' complex", "molecules": "Si₄H₁₀O₂ + H₃PO₄ + H₂ + 3 H₂O", "free_energy_at_25_C_kJ_per_mol": {"ωB97M-V": -42.7, "PBE0-D3(BJ)": -38.5, "r²SCAN-D4": -49.6, "LC-ωPBE-D3(BJ)": -41.9, "ωB97M-V in C-PCM": -45.6}, "energy_without_thermal_terms_by_ωB97M-V_kJ_per_mol": -81.8, "centre": "Si3", "centre's_charge": 1.03, "centre's_neighbours": [{"atoms": "Si3–H6", "group": "H₂, which leaves", "length_ang": 6.904, "bond_order": 0, "charge": 0.0}, {"atoms": "Si3–O2", "group": "O(Si)", "length_ang": 1.668, "bond_order": 0.7, "charge": -1.0, "hydrogen_bonds_accepted": 1}, {"atoms": "Si3–Si4", "group": "SiH₃", "length_ang": 2.355, "bond_order": 0.94, "charge": 0.34}, {"atoms": "Si3–Si5", "group": "SiH₃", "length_ang": 2.352, "bond_order": 0.93, "charge": 0.34}, {"atoms": "Si3–O14", "group": "OH", "length_ang": 1.657, "bond_order": 0.77, "charge": -0.88, "hydrogen_bonds_accepted": 1}]}], "barrier": {"at_25_C_kJ_per_mol": {"ωB97M-V": 104.2, "PBE0-D3(BJ)": 92.4, "r²SCAN-D4": 86.1, "LC-ωPBE-D3(BJ)": 97.8, "ωB97M-V in C-PCM": 115.3}, "range_over_the_methods_kJ_per_mol": 29.2, "that_range_as_percent_of_ωB97M-V's_barrier": 28, "by_ωB97M-V_it_runs": "from the separate reactants to saddle 3", "its_parts_by_ωB97M-V_kJ_per_mol": {"energy_in_a_vacuum": 44.6, "the_continuum": 7.4, "zero_point_energy": -7.3, "thermal_enthalpy": -2.4, "minus_T_times_entropy": 61.9}, "the_same_rise_by_the_structures'_B3LYP-D4_kJ_per_mol": 111.8}, "rates": [{"celsius": 25, "barrier_by_ωB97M-V_kJ_per_mol": 104.2, "log10_of_the_rate_per_second_with_1_mol_per_L_of_etchant": {"ωB97M-V": -5.5, "PBE0-D3(BJ)": -3.4, "r²SCAN-D4": -2.3, "LC-ωPBE-D3(BJ)": -4.3, "ωB97M-V in C-PCM": -7.4}, "log10_of_the_dilute_rate_constant_from_the_separate_reactants_by_ωB97M-V_L_per_mol_s": -5.5}, {"celsius": 80, "barrier_by_ωB97M-V_kJ_per_mol": 115.9, "log10_of_the_rate_per_second_with_1_mol_per_L_of_etchant": {"ωB97M-V": -4.3, "PBE0-D3(BJ)": -2.5, "r²SCAN-D4": -1.4, "LC-ωPBE-D3(BJ)": -3.3, "ωB97M-V in C-PCM": -5.9}}, {"celsius": 160, "barrier_by_ωB97M-V_kJ_per_mol": 132.9, "log10_of_the_rate_per_second_with_1_mol_per_L_of_etchant": {"ωB97M-V": -3.1, "PBE0-D3(BJ)": -1.6, "r²SCAN-D4": -0.7, "LC-ωPBE-D3(BJ)": -2.3, "ωB97M-V in C-PCM": -4.4}}], "another_path": {"mechanism": "associative: the centre takes a new group, and the bond breaks afterwards", "points": ["the reactants' complex", "saddle 1", "intermediate 1", {"point": "saddle 4", "what": "Between the two ends of its descents, Si3–H6 breaks, H27 moves from O8 to H6 and H31 moves from O13 to O11.", "unstable_mode_per_cm": "803i", "that_mode_mostly_changes": ["H6–H27", "O8–H27"], "free_energy_at_25_C_kJ_per_mol": {"ωB97M-V": 107.5, "PBE0-D3(BJ)": 92.1, "r²SCAN-D4": 83.3, "LC-ωPBE-D3(BJ)": 104.6, "ωB97M-V in C-PCM": 109.5}, "energy_without_thermal_terms_by_ωB97M-V_kJ_per_mol": 53.7, "centre": "Si3", "centre's_charge": 0.91, "centre's_neighbours": [{"atoms": "Si3–H6", "group": "H, which leaves", "length_ang": 1.835, "bond_order": 0.37, "charge": -0.3}, {"atoms": "Si3–O2", "group": "O(Si)", "length_ang": 1.703, "bond_order": 0.59, "charge": -1.04, "hydrogen_bonds_accepted": 0, "angle_from_the_leaving_atom": 172}, {"atoms": "Si3–Si4", "group": "SiH₃", "length_ang": 2.339, "bond_order": 0.94, "charge": 0.34, "angle_from_the_leaving_atom": 82}, {"atoms": "Si3–Si5", "group": "SiH₃", "length_ang": 2.335, "bond_order": 0.94, "charge": 0.36, "angle_from_the_leaving_atom": 77}, {"atoms": "Si3–O13", "group": "OH₂", "length_ang": 1.759, "bond_order": 0.56, "charge": -0.71, "hydrogen_bonds_accepted": 0, "angle_from_the_leaving_atom": 82}], "other_changing_bonds": [{"atoms": "H6–H27", "length_ang": 1.076, "bond_order": 0.32}, {"atoms": "O8–H27", "length_ang": 1.148, "bond_order": 0.49}, {"atoms": "O11–H31", "length_ang": 1.552, "bond_order": 0.17}, {"atoms": "O13–H31", "length_ang": 1.02, "bond_order": 0.65}]}, "the products' complex"], "barrier_at_25_C_kJ_per_mol": {"ωB97M-V": 107.5, "PBE0-D3(BJ)": 92.1, "r²SCAN-D4": 86.1, "LC-ωPBE-D3(BJ)": 104.6, "ωB97M-V in C-PCM": 109.5}}, "net_reaction": {"about": "That bond's reaction with the neutral reagent, between separate molecules in the continuum with no explicit water, each at 1 mol/L but for water, which is pure. Against eight measured equilibria, ωB97M-V's net reactions are 28 kJ/mol (109%) too favourable for the four in which HF replaces a borate's OH, and 6 (47%) off on average for the rest.", "smiles": "O + [SiH3]O[SiH]([SiH3])[SiH3] >> O[Si]([SiH3])([SiH3])O[SiH3] + [H][H]", "free_energy_at_25_C_kJ_per_mol": {"ωB97M-V": -73.6, "PBE0-D3(BJ)": -65.1, "r²SCAN-D4": -77.5, "LC-ωPBE-D3(BJ)": -69.0, "CCSD(T)": -71.5, "ωB97M-V in C-PCM": -81.1}, "energy_without_thermal_terms_by_ωB97M-V_kJ_per_mol": -61.5}, "other_saddles_or_held_points": {"about": "These are the structures' own B3LYP-D4 energies, with no thermal terms, above the reactants' complex. None is on the paths above.", "list": [{"between": ["the reactants' complex", "intermediate 2"], "is_a_saddle": true, "energy_kJ_per_mol": 90.6, "changing_bonds_ang": ["O–H 1.19", "O–H 1.36", "O–H 1.22", "O–H 1.09"]}]}, "starts_in_the_search": 9241, "series": ["Si–H, with SiH₃ or OSiH₃ on the centre, in which what changes is the number of OSiH₃ groups on the centre", "Si(OSiH₃)(SiH₃)₂–H with each etchant"], "structures_ang": {"the separate cluster": ["Si -1.988 0.115 1.607", "O -0.361 0.259 1.408", "Si 0.910 0.146 0.347", "Si 0.977 -1.999 -0.621", "Si 0.717 1.803 -1.314", "H -2.421 -1.257 1.243", "H -2.692 1.095 0.742", "H -2.300 0.384 3.029", "H 2.152 0.371 1.133", "H 2.162 -2.101 -1.514", "H 1.068 -3.056 0.421", "H -0.248 -2.240 -1.430", "H 0.690 3.165 -0.717", "H -0.537 1.604 -2.089", "H 1.871 1.711 -2.247"], "the reactants' complex": ["Si -1.634 0.740 2.803", "O -0.331 0.077 1.997", "Si 1.342 0.265 2.117", "Si 2.007 2.249 1.044", "Si 2.395 -1.659 1.272", "H 1.663 0.382 3.568", "O -3.919 0.913 -0.570", "O -0.761 -2.360 -2.271", "P -1.165 -1.201 -1.315", "O -2.706 -1.113 -1.556", "O -0.928 -1.773 0.144", "O -0.435 0.090 -1.508", "O 2.103 0.053 -2.547", "O -1.694 2.421 -0.780", "O 1.705 -2.600 -2.858", "H -1.498 0.469 4.253", "H -2.845 0.094 2.255", "H -1.666 2.201 2.564", "H 1.672 2.217 -0.400", "H 3.478 2.402 1.199", "H 1.334 3.420 1.666", "H 2.291 -1.747 -0.202", "H 3.831 -1.576 1.651", "H 1.805 -2.880 1.881", "H -3.172 1.569 -0.537", "H 1.989 -1.649 -2.790", "H -4.182 0.768 0.353", "H -3.201 -0.319 -1.126", "H -0.770 -1.079 0.837", "H 1.194 0.163 -2.177", "H 2.108 0.563 -3.371", "H -1.135 1.633 -0.983", "H -1.317 2.816 0.020", "H 2.197 -3.063 -2.161", "H 0.245 -2.485 -2.473"], "saddle 1": ["Si 1.571 2.207 -0.340", "O 0.579 0.933 -0.693", "Si 0.881 -0.668 -1.404", "Si -0.475 -0.068 -3.257", "Si 3.104 -0.684 -2.148", "H 0.559 -2.146 -1.563", "O 0.057 -3.639 0.983", "O -0.282 0.213 2.269", "P -1.682 0.613 1.932", "O -1.763 1.180 0.460", "O -2.297 1.689 2.883", "O -2.742 -0.529 2.043", "O -2.400 -2.479 0.408", "O 0.969 -1.178 0.447", "O -0.947 3.897 3.058", "H 1.906 2.967 -1.569", "H 0.849 3.095 0.602", "H 2.827 1.723 0.285", "H -1.918 -0.010 -2.866", "H -0.169 1.264 -3.860", "H -0.390 -1.074 -4.360", "H 3.158 -1.481 -3.406", "H 3.638 0.673 -2.456", "H 4.041 -1.313 -1.175", "H 0.361 -4.364 0.414", "H -1.544 -2.933 0.589", "H 0.174 -3.955 1.893", "H -0.893 1.117 -0.044", "H -1.775 2.560 2.951", "H -2.602 -1.313 1.394", "H -2.318 -2.132 -0.495", "H 0.549 -0.604 1.163", "H 0.716 -2.122 0.637", "H -0.251 3.891 2.379", "H -1.492 4.673 2.847"], "intermediate 1": ["Si 1.877 2.181 -0.062", "O 0.834 1.019 -0.590", "Si 1.069 -0.648 -1.287", "Si -0.745 -0.498 -2.771", "Si 3.171 -0.319 -2.293", "H 1.214 -2.164 -1.563", "O -0.076 -3.606 0.893", "O -0.505 0.131 2.155", "P -1.793 0.720 1.667", "O -1.604 1.335 0.227", "O -2.384 1.834 2.587", "O -2.984 -0.283 1.602", "O -2.590 -2.498 0.375", "O 0.858 -1.189 0.441", "O -0.881 3.919 2.914", "H 2.082 3.222 -1.099", "H 1.307 2.824 1.148", "H 3.190 1.577 0.282", "H -1.931 -1.240 -2.249", "H -1.217 0.874 -3.112", "H -0.360 -1.174 -4.043", "H 3.137 -1.059 -3.587", "H 3.581 1.085 -2.585", "H 4.263 -0.926 -1.477", "H 0.206 -4.317 0.294", "H -1.718 -2.913 0.568", "H 0.075 -3.946 1.790", "H -0.656 1.263 -0.131", "H -1.798 2.658 2.710", "H -2.800 -1.168 1.112", "H -2.579 -2.321 -0.579", "H 0.369 -0.619 1.137", "H 0.600 -2.148 0.590", "H -0.007 3.719 2.538", "H -1.203 4.676 2.398"], "saddle 2": ["Si 1.965 2.170 0.007", "O 0.837 1.148 -0.618", "Si 0.986 -0.617 -1.314", "Si -0.827 -0.293 -2.775", "Si 3.078 -0.309 -2.346", "H 1.045 -2.116 -1.754", "O -0.746 3.737 3.079", "O -0.429 0.104 2.101", "P -1.776 0.680 1.583", "O -1.505 1.382 0.219", "O -2.282 1.719 2.623", "O -2.873 -0.359 1.455", "O -0.327 -3.609 0.746", "O 0.812 -1.119 0.333", "O -2.607 -2.372 0.156", "H 2.316 3.244 -0.955", "H 1.420 2.807 1.235", "H 3.201 1.428 0.366", "H -2.019 -1.090 -2.346", "H -1.321 1.095 -3.000", "H -0.444 -0.847 -4.107", "H 3.571 1.089 -2.520", "H 4.153 -1.052 -1.625", "H 2.985 -0.913 -3.707", "H 0.037 3.670 2.506", "H -2.528 -2.118 -0.782", "H -0.393 3.722 3.984", "H -0.517 1.345 -0.146", "H -1.665 2.513 2.808", "H -0.125 -4.358 0.162", "H -0.281 -3.965 1.649", "H 0.138 -0.418 1.371", "H 0.588 -2.070 0.432", "H -2.711 -1.377 0.791", "H -1.756 -2.853 0.389"], "intermediate 2": ["Si 2.009 2.129 0.044", "O 0.874 1.142 -0.619", "Si 1.000 -0.626 -1.279", "Si -0.792 -0.314 -2.769", "Si 3.103 -0.373 -2.301", "H 1.037 -2.134 -1.697", "O -0.786 3.811 2.980", "O -0.482 0.171 2.093", "P -1.824 0.729 1.526", "O -1.501 1.444 0.172", "O -2.345 1.788 2.545", "O -2.898 -0.311 1.361", "O -0.378 -3.591 0.810", "O 0.804 -1.103 0.373", "O -2.572 -2.390 0.095", "H 2.396 3.213 -0.894", "H 1.461 2.757 1.276", "H 3.226 1.358 0.408", "H -1.992 -1.108 -2.352", "H -1.289 1.069 -3.021", "H -0.392 -0.886 -4.089", "H 3.628 1.014 -2.484", "H 4.160 -1.131 -1.568", "H 3.010 -0.986 -3.659", "H 0.051 3.670 2.507", "H -2.447 -2.139 -0.842", "H -0.535 3.879 3.916", "H -0.517 1.383 -0.166", "H -1.726 2.577 2.725", "H -0.379 -3.917 1.725", "H -0.163 -4.362 0.259", "H 0.093 -0.368 1.397", "H 0.580 -2.051 0.482", "H -2.692 -1.471 0.659", "H -1.724 -2.872 0.387"], "saddle 3": ["Si 1.567 2.649 0.139", "O 0.677 1.425 -0.527", "Si 1.066 -0.218 -1.066", "Si 3.175 0.027 -2.056", "Si -0.739 -0.503 -2.536", "H 1.385 -1.933 -1.511", "O 0.249 -3.771 -0.872", "O -0.691 0.238 2.187", "P -2.077 0.410 1.466", "O -1.827 1.325 0.205", "O -2.957 1.245 2.452", "O -2.749 -0.869 1.115", "O -1.950 3.589 2.966", "O 1.018 -0.765 0.556", "O -1.417 -3.214 0.943", "H 0.772 3.264 1.230", "H 2.840 2.117 0.687", "H 1.870 3.679 -0.883", "H 3.121 -0.570 -3.418", "H 3.647 1.436 -2.196", "H 4.205 -0.711 -1.274", "H -1.734 -1.467 -1.990", "H -1.472 0.742 -2.898", "H -0.198 -1.094 -3.792", "H 0.808 -2.860 -1.203", "H -0.242 -4.104 -1.645", "H -0.450 -3.498 -0.143", "H -0.867 1.448 -0.084", "H -2.581 2.162 2.681", "H -1.707 3.696 3.900", "H -1.109 3.656 2.482", "H 0.029 -0.187 1.605", "H 1.196 -1.706 0.699", "H -0.988 -3.310 1.808", "H -1.871 -2.329 0.970"], "the products' complex": ["Si -1.653 -1.610 -1.686", "O -1.190 -1.247 -0.132", "Si -0.196 -1.827 1.075", "Si 0.560 -3.995 0.550", "Si -1.429 -1.660 3.071", "H -0.791 5.052 1.010", "O 2.507 -0.673 -1.221", "O 0.839 0.817 -2.451", "P 0.635 2.286 -1.950", "O 0.835 3.223 -3.218", "O 1.516 2.629 -0.800", "O -0.890 2.512 -1.718", "O -1.769 1.529 0.472", "O 1.164 -0.882 1.146", "O 0.741 1.697 1.610", "H -2.136 -0.365 -2.317", "H -2.746 -2.611 -1.642", "H -0.501 -2.173 -2.428", "H 1.176 -4.610 1.754", "H -0.587 -4.836 0.116", "H 1.567 -3.956 -0.542", "H -0.616 -2.134 4.222", "H -1.829 -0.249 3.315", "H -2.656 -2.495 2.980", "H -0.558 4.415 0.665", "H 3.371 -0.249 -1.100", "H 2.126 -0.768 -0.313", "H 1.731 3.208 -3.596", "H 1.056 0.077 1.409", "H -1.767 0.567 0.302", "H -0.988 1.665 1.057", "H 1.533 0.245 -1.952", "H -1.268 2.118 -0.842", "H 1.109 2.119 0.790", "H 1.103 2.183 2.366"], "saddle 4": ["Si -3.304 -1.292 -2.345", "O -1.803 -1.165 -1.708", "Si -0.923 -1.422 -0.272", "Si -2.120 -0.223 1.342", "Si -0.740 -3.746 -0.130", "H 0.230 -1.644 1.138", "O 0.579 3.434 1.345", "O 1.513 -0.476 2.530", "P 2.492 0.502 1.851", "O 2.339 1.934 2.462", "O 2.379 0.501 0.351", "O 3.915 0.021 2.363", "O 0.455 -0.574 -0.964", "O 0.187 1.186 -2.744", "O 1.661 2.732 -1.078", "H -3.963 0.038 -2.380", "H -4.145 -2.216 -1.539", "H -3.204 -1.816 -3.730", "H -2.234 -1.031 2.586", "H -1.393 1.033 1.676", "H -3.494 0.160 0.908", "H -1.071 -4.161 1.260", "H 0.663 -4.159 -0.411", "H -1.626 -4.500 -1.063", "H 0.851 3.314 0.402", "H -0.300 3.029 1.411", "H 0.850 -1.084 1.817", "H 1.609 2.526 2.046", "H 4.665 0.572 2.081", "H 0.282 0.104 -1.742", "H 1.223 -0.218 -0.396", "H -0.727 1.503 -2.810", "H 0.687 1.896 -2.263", "H 2.398 3.277 -1.393", "H 2.069 1.967 -0.603"]}, "run_times": ["search by a learned potential (OrbMol-v2) plus a model of solvation (35 atoms): 941 s on 32 vCPUs (AMD EPYC).", "convergence of saddles, with the descents to their ends, by B3LYP-D4 in C-PCM water, in PySCF, 5 runs (35 atoms): 1,300 to 1,596 s each on 16 vCPUs (AMD EPYC).", "relaxation of the lowest candidates by B3LYP-D4 in C-PCM water, in PySCF, 4 runs (35 atoms): 869 to 2,746 s each on 16 vCPUs (AMD EPYC, Intel Xeon).", "vibrations by B3LYP-D4 in C-PCM water, in PySCF, 8 runs (35 atoms): 1,177 to 1,820 s each on 32 vCPUs (AMD EPYC, Intel Xeon).", "search by a learned potential (OrbMol-v2) plus a model of solvation, 3 runs (15 to 20 atoms): 137 to 636 s each on 16 vCPUs (AMD EPYC, Intel Xeon).", "relaxation of the lowest candidates by B3LYP-D4 in C-PCM water, in PySCF, 4 runs (2 to 16 atoms): 12 to 224 s each on 4 vCPUs (AMD EPYC).", "vibrations by B3LYP-D4 in C-PCM water, in PySCF, 3 runs (15 to 20 atoms): 168 to 343 s each on 16 vCPUs (AMD EPYC, Intel Xeon).", "relaxation of the lowest candidates by B3LYP-D4 in C-PCM water, in PySCF (20 atoms): 182 s on 8 vCPUs (AMD EPYC).", "search by a learned potential (OrbMol-v2) plus a model of solvation, 2 runs (2 to 3 atoms): 10 to 13 s each on 4 vCPUs (AMD EPYC).", "vibrations by B3LYP-D4 in C-PCM water, in PySCF, 2 runs (2 to 3 atoms): 4 to 7 s each on 4 vCPUs (AMD EPYC).", "def2-TZVPD single points in PySCF, in four functionals in SMD water, and in ωB97M-V also in C-PCM and a vacuum, 8 runs (35 atoms): 973 to 1,388 s each on 8 vCPUs (AMD EPYC, Intel Xeon).", "def2-TZVPD single points in PySCF, in four functionals in SMD water, and in ωB97M-V also in C-PCM and a vacuum, 5 runs (2 to 20 atoms): 5 to 464 s each on 4 vCPUs (AMD EPYC, Intel Xeon)."]}